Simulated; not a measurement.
{"formula": "Sr3P14", "space_group": "P2_1/c", "property": "lattice thermal conductivity", "of": {"temperature_K": 300}, "method": {"name": "the phonons' Boltzmann equation with three-phonon, four-phonon and isotope scattering, and wave-like tunnelling between branches, on forces from r²SCAN", "program": "The DFT code, phono3py 4.13 and FourPhonon 1.3, with our own scripts for the force constants", "known_error": "In our test of r²SCAN near 300 K on 44 crystals that are bonded in three dimensions, it lay typically 13% above single crystals' measured values and 50% above polycrystals', and one in ten was off by a factor of 2."}, "notes": ["The conductivity is a mean over directions, for the perfect lattice as it is at 0 K, whether or not that survives to this temperature.", "The force constants were fitted to the forces in 70 randomly displaced supercells, with Born charges found by perturbation theory with r²SCAN.", "The strongest bonds set the cubic forces' share, which says little of a loosely held atom.", "The carriers' medians are weighted by the heat that each mode carries, and that of the free path needn't be the product of the other two. These medians follow whichever modes still carry the heat, so more scattering can raise them.", "Branches are counted from the lowest at each wavevector.", "The phonons' mesh has 105 wavevectors, and a listed mode's share of the heat is that of all its equivalent wavevectors together. The modes nearest Γ also stand for the longer waves that the mesh misses, so their shares, and those of the lowest frequencies, depend on the mesh.", "Tunnelling between branches is in the conductivity, and is left out of the shares of the heat and of the medians.", "An element's sites are numbered in the order in which the structure lists them.", "Wavevectors q are in the reciprocal axes of the conventional cell.", "The remaining notes are on the crystal's structure and ground state.", "The gap in r²SCAN is typically 20 to 30% too narrow, by our tests."], "values": {"conductivity_W_per_m_K": 0.56, "conductivity_by_axis_W_per_m_K": {"a": 0.7, "b": 0.43, "c": 0.55}, "principal_conductivities_W_per_m_K": [0.43, 0.54, 0.71], "isotopically_pure_conductivity_W_per_m_K": 0.56, "conductivity_in_100_nm_grains_W_per_m_K": 0.51, "conductivity_by_axis_within_one_100_nm_grain_W_per_m_K": {"a": 0.64, "b": 0.41, "c": 0.5}, "frequency_below_which_heat_is_carried_in_100_nm_grains_cm-1": {"50%": 44, "90%": 102}, "percent_of_heat_by_the_lowest_three_branches_in_100_nm_grains": 47, "lattice_thermal_diffusivity_mm2_per_s": 0.37, "isochoric_heat_capacity_MJ_per_m3_K": 1.51, "heat_carriers": {"median_free_path_nm": 5.8, "median_speed_km_per_s": 1.5, "median_lifetime_ps": 4.1, "percent_of_heat_capacity_that_carries_half_the_heat": 1.1}, "frequency_below_which_heat_is_carried_cm-1": {"50%": 38, "90%": 99}, "percent_of_heat_by_frequency_cm-1": {"0 to 20": 17, "20 to 40": 34, "40 to 60": 18, "60 to 80": 14, "80 to 100": 8, "100 to 120": 5, "120 to 140": 2, "over 140": 4}, "percent_of_heat_by_branch": {"1": 19, "2": 18, "3": 15, "4": 2, "5": 5, "6": 2, "7 to 102": 39}, "modes_that_carry_the_most_heat": [{"branch": 3, "at": "q = (1/7, 0, −1/5)", "equivalent_wavevectors": 2, "frequency_cm-1": 32, "speed_km_per_s": 3.8, "lifetime_ps": 6.8, "percent_of_heat": 4.4}, {"branch": 2, "at": "q = (0, 0, 1/5)", "equivalent_wavevectors": 2, "frequency_cm-1": 15, "speed_km_per_s": 2.2, "lifetime_ps": 24, "percent_of_heat": 4.4}, {"branch": 3, "at": "q = (0, 0, 1/5)", "equivalent_wavevectors": 2, "frequency_cm-1": 22, "speed_km_per_s": 3.1, "lifetime_ps": 11, "percent_of_heat": 4.0}, {"branch": 1, "at": "q = (1/7, 0, −1/5)", "equivalent_wavevectors": 2, "frequency_cm-1": 17, "speed_km_per_s": 2.2, "lifetime_ps": 16, "percent_of_heat": 3.4}, {"branch": 1, "at": "q = (0, 1/3, 0)", "equivalent_wavevectors": 2, "frequency_cm-1": 19, "speed_km_per_s": 2.1, "lifetime_ps": 12, "percent_of_heat": 3.1}, {"branch": 1, "at": "q = (1/7, 0, 0)", "equivalent_wavevectors": 2, "frequency_cm-1": 19, "speed_km_per_s": 2.1, "lifetime_ps": 13, "percent_of_heat": 2.5}, {"branch": 1, "at": "q = (0, 0, 1/5)", "equivalent_wavevectors": 2, "frequency_cm-1": 15, "speed_km_per_s": 2.0, "lifetime_ps": 13, "percent_of_heat": 2.0}, {"branch": 2, "at": "q = (1/7, 1/3, −1/5)", "equivalent_wavevectors": 4, "frequency_cm-1": 27, "speed_km_per_s": 1.9, "lifetime_ps": 6.4, "percent_of_heat": 1.9}], "heat_capacity_weighted_anharmonic_linewidth_percent_of_frequency": 3.0, "cubic_forces_at_classical_thermal_displacements_percent_of_harmonic": 17, "four_phonon_percent_of_heat_carrying_phonons_scattering": 13, "tunnelling_percent_of_conductivity": 30}, "structure": {"cell": {"a": 6.386, "b": 12.804, "c": 11.782, "beta": 122.72}, "sites": [["Sr", "2a", 0, 0, 0], ["Sr", "4e", 0.1954, 0.1578, 0.3872], ["P", "4e", 0.0273, 0.1472, 0.6461], ["P", "4e", 0.2454, 0.2273, 0.1376], ["P", "4e", 0.2526, 0.0021, 0.684], ["P", "4e", 0.2792, 0.0822, 0.859], ["P", "4e", 0.3796, 0.7079, 0.7287], ["P", "4e", 0.3888, 0.6758, 0.5485], ["P", "4e", 0.4266, 0.5516, 0.8186]], "relaxed_in": "r²SCAN", "starting_structure": "a calculated one from the Materials Project"}, "ground_state": {"method": "r²SCAN", "program": "dft", "energy_above_hull_meV_per_atom": 3, "magnetic_order": "none"}, "notes_on_the_results": {"notes": ["The direction of the lowest principal value lies along b.", "The conductivity would be 12% higher without four-phonon scattering, and unchanged in the relaxation-time approximation.", "Our own correction for the longest sound waves, which phono3py's mesh samples poorly, gives 11% of the conductivity.", "The grains' walls are taken to scatter every phonon. The conductivity in grains includes 0.17 W/(m K) of tunnelling, which was calculated again with the walls' scattering added to the modes' widths. The values by axis within one grain include tunnelling.", "Tunnelling isn't calculated again for the mean values without four-phonon scattering and with one isotope of each element, but is held at 0.17 W/(m K).", "By the fitted force constants, the lowest optical mode at Γ is 36 cm⁻¹, with 79% of its kinetic energy on Sr (70% on Sr2) and 21% on P; and the lowest mode of the waves that double the cell, at q = (0, 1/2, 0), is 28 cm⁻¹, with 56% of its kinetic energy on P and 44% on Sr (33% on Sr2 and 11% on Sr1). Under 40 cm⁻¹ the fit can be off by tens of cm⁻¹, and can hide a weak instability. A mode can be low because its atoms are heavy, so these shares needn't show which atom is held most loosely.", "A separate calculation of its harmonic spectrum, by frozen waves, found no imaginary mode at its own wavevectors."]}, "run_times": {"this_property": ["Drawing of randomly displaced supercells: 3 s on 4 vCPUs (AMD EPYC).", "r²SCAN single point, 63 runs: from 29 s (102 atoms, 3 k-points) to 4.7 min (170 atoms, 3 k-points) on 4 vCPUs, summing to 88 min.", "r²SCAN single point, 6 runs (170 atoms): from 30 s (2 k-points) to 81 s (2×2×2 k-mesh) on 16 vCPUs (AMD EPYC), summing to 5.1 min.", "r²SCAN single point, 5 runs (170 atoms, 4 k-points): 3 to 4 s each on one H100 GPU, summing to 17 s.", "r²SCAN DFPT permittivity and Born charges with their ground state (34 atoms, 24 k-points, further k-points of its own for the field's response): 2.6 min on 16 vCPUs (AMD EPYC).", "phono3py and FourPhonon, phonon Boltzmann transport with three-phonon scattering and randomly sampled four-phonon processes, after a fit of force constants to given forces (34 atoms, 105 three-phonon q-points): 11 min on 16 vCPUs (AMD EPYC).", "Together these used 11 vCPU-hours and 17 s of an H100."]}}